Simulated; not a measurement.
{"formula": "ScNi2In", "space_group": "P6_3/mmc", "property": "electric field gradients and quadrupole couplings", "method": {"name": "r²SCAN", "program": "our DFT code", "known_error": "In our tests on 74 crystals, 83 quadrupole couplings of various elements lay typically 10% from the measured ones, and within 25% four times in five, though small ones can be far off."}, "notes": ["The gradients are for atoms at rest. Vzz is the tensor's principal value of largest size. A coupling is the size of eQVzz/h, for the isotope's tabulated quadrupole moment Q (Stone, IAEA, INDC(NDS)-0833, 2021).", "Spin–orbit coupling is left out, which can move the gradients at and beside In. In our tests it moved some heavy elements' by next to nothing, and Bi's in Bi₂Se₃ by over half.", "The gradient at Ni is less sure than the known error says. In our repeats of gradients over 0.3 × 10²¹ V/m² that passed our other checks, our DFT code's and VASP's sizes differed by over a quarter at 17 of 48 sites of Ni and 12 of 44 of Ir, against 4% of all others."], "caution": "Some of these results are doubtful; see the notes after them.", "values": {"sites": {"Sc": {"Vzz_1e21_V_per_m2": -1.63, "asymmetry": 0.0, "isotope": "45Sc", "quadrupole_coupling_size_MHz": 8.67, "highest_NQR_line_MHz": 1.86}, "Ni": {"Vzz_1e21_V_per_m2": -2.93, "asymmetry": 0.0, "isotope": "61Ni", "quadrupole_coupling_size_MHz": 11.5, "highest_NQR_line_MHz": 5.74}, "In": {"Vzz_1e21_V_per_m2": 19.2, "asymmetry": 0.0, "Vzz_axis": "along c", "isotope": "115In", "quadrupole_coupling_size_MHz": 358, "highest_NQR_line_MHz": 59.7}}}, "structure": {"cell": {"a": 4.306, "c": 7.882}, "sites": [["Sc", "2c", "1/3", "2/3", 0.25], ["Ni", "4f", "1/3", "2/3", 0.5911], ["In", "2a", 0, 0, 0]], "relaxed_in": "r²SCAN", "starting_structure": "a calculated one from the Open Quantum Materials Database"}, "ground_state": {"method": "r²SCAN", "program": "our DFT code", "energy_above_hull_meV_per_atom": 58, "magnetic_order": "none"}, "notes_on_the_results": {"notes": ["By Löwdin's projections, In's p orbital along the axis of Vzz holds 0.77 electrons, and the two across it 0.95 each on average. These counts move charge from anions to cations, so they compare only between sites with like neighbours, and to about 0.03 electron. In our tests an imbalance of under 0.2 electron followed the gradient poorly.", "At Sc and Ni, a coarser mesh of k-points may change the gradient by up to a quarter, or by 0.04 × 10²¹ V/m² where it is small.", "The remaining notes are on the crystal's structure and ground state.", "Another structure of this formula, one from the Materials Project in space group Fm-3m, lies 51 meV per atom below the crystal."]}, "run_times": {"this_property": ["Our DFT code, r²SCAN single point with electric field gradients (8 atoms, 3,971 k-points): 20 s on 16 vCPUs (Intel Xeon).", "Our DFT code, r²SCAN single point with electric field gradients (8 atoms, 1,800 k-points): 37 s on 4 vCPUs (Intel Xeon).", "Our DFT code, r²SCAN single point (8 atoms, 1,008 k-points): 42 s on 4 vCPUs (Intel Xeon).", "Together these used 11 vCPU-minutes."]}}